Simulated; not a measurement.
{"formula": "NaBiHgCl6", "space_group": "P-31c", "property": "electric field gradients and quadrupole couplings", "method": {"name": "r²SCAN+rVV10", "program": "dft", "known_error": "These runs use's own PAW data, which differ from the ground state's."}, "notes": ["Spin–orbit coupling is left out, which can move the gradients at and beside Bi and Hg. In our tests it moved some heavy elements' by next to nothing, and Bi's in Bi₂Se₃ by over half.", "We haven't compared a gradient at Hg with measurement, so the known error doesn't cover it.", "The remaining notes are on the crystal's structure and ground state.", "Without spin–orbit coupling, the gap in r²SCAN+rVV10 of a compound of Pb, Bi or Po can be far wider than the real one, as it is in PbTe and Bi₂Te₃.", "With spin–orbit coupling a gap in r²SCAN+rVV10 is usually too narrow, so it needn't be nearer the real one than the gap without."], "values": {"sites": {"Na": {"Vzz_1e21_V_per_m2": 0.057, "asymmetry": 0.0, "isotope": "23Na", "quadrupole_coupling_size_MHz": 0.144, "highest_NQR_line_MHz": 0.072}, "Bi": {"Vzz_1e21_V_per_m2": 3.83, "asymmetry": 0.0, "Vzz_axis": "along c", "isotope": "209Bi", "quadrupole_coupling_size_MHz": 39.1, "highest_NQR_line_MHz": 6.52}, "Hg": {"Vzz_1e21_V_per_m2": 1.67, "asymmetry": 0.0, "isotope": "201Hg", "quadrupole_coupling_size_MHz": 15.6, "highest_NQR_line_MHz": 7.8}, "Cl": {"Vzz_1e21_V_per_m2": -10.6, "asymmetry": 0.24, "isotope": "35Cl", "quadrupole_coupling_size_MHz": 21.0, "highest_NQR_line_MHz": 10.6}}}, "structure": {"cell": {"a": 6.835, "c": 12.084}, "sites": [["Na", "2b", 0, 0, 0], ["Bi", "2c", "1/3", "2/3", 0.25], ["Hg", "2d", "2/3", "1/3", 0.25], ["Cl", "12i", 0.0048, 0.3487, 0.6248]], "relaxed_in": "r²SCAN+rVV10", "starting_structure": "a calculated one from the Alexandria database"}, "ground_state": {"method": "r²SCAN+rVV10", "program": "dft", "energy_above_hull_meV_per_atom": 19, "magnetic_order": "none"}, "notes_on_the_results": {"notes": ["The gradients are for atoms at rest. Vzz is the tensor's principal value of largest size. A coupling is the size of eQVzz/h, for the isotope's tabulated quadrupole moment Q (Stone, IAEA, INDC(NDS)-0833, 2021, and for Bi arXiv:2503.19488).", "By Löwdin's projections in the DFT code, Bi's p orbital along the axis of Vzz holds 0.59 electrons, and the two across it 0.61 each on average. These counts move charge from anions to cations, so they compare only between sites with like neighbours, and to about 0.03 electron. In our tests an imbalance of under 0.2 electron followed the gradient poorly."]}, "run_times": {"this_property": ["r²SCAN+rVV10 single point with electric field gradients (18 atoms, 75 k-points): 19 s on 4 vCPUs (Intel Xeon).", "r²SCAN+rVV10 single point (18 atoms, 75 k-points): 55 s on 4 vCPUs (Intel Xeon).", "Together these used 4.9 vCPU-minutes."]}}